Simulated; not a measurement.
{"formula": "Zn2MnNbO6", "space_group": "P1", "property": "refractive index and optical absorption", "method": {"name": "r²SCAN+U by independent particles, moved to HSE06's gap, without excitons, local fields, phonons or spin–orbit coupling", "program": "dft", "known_error": "We have no test on magnets, and in our tests on 54 other crystals with direct gaps over 1.2 eV, it missed the refractive index measured below the gap by 3% on average."}, "notes": ["In a magnet one shift for all transitions is crude, and those within an ion's own shell, which colour many such crystals, are missing.", "The onsets share the error of HSE06's gap. In our tests on 44 magnetic insulators of 3d metals, HSE06 missed the measured gap, mostly an edge of absorption, by 0.7 eV on average, and was usually too wide.", "The remaining notes are on the crystal's structure and ground state.", "In our tests on oxides, the gap in r²SCAN with a U missed measured ones by 0.5 eV on average, and was about as often too wide as too narrow.", "r²SCAN+U can choose the wrong magnetic order, or give one to a crystal that really has none."], "values": {"refractive_index_at_long_wavelengths": 2.22, "electronic_permittivity": 4.95, "refractive_index_at_589_nm": 2.31, "refractive_index_at_589_nm_by_polarisation": {"at 57° from a": 2.2, "at 12° from c": 2.35, "at 31° from b": 2.39}, "birefringence_at_long_wavelengths": 0.159, "birefringence_at_589_nm": 0.188, "abbe_number": 17, "onset_of_direct_absorption_at_1_per_μm_eV": 2.92, "onset_above_band_gap_eV": 0.29, "onset_of_direct_absorption_at_10_per_μm_eV": 3.96, "direct_absorption_at_589_nm_per_μm": 0, "efficiency_of_an_ideal_solar_cell_0.5_μm_thick_by_direct_absorption_percent": 4.5}, "structure": {"cell": {"a": 5.066, "b": 5.185, "c": 5.403, "alpha": 62.92, "beta": 89.65, "gamma": 61.91}, "sites": [["Zn", "1a", 0, 0, 0], ["Zn", "1a", 0.4944, 0.0283, 0.4439], ["Mn", "1a", 0.7717, 0.4645, 0.3104], ["Nb", "1a", 0.2661, 0.4702, 0.799], ["O", "1a", 0.0295, 0.5799, 0.0854], ["O", "1a", 0.193, 0.9185, 0.6277], ["O", "1a", 0.3732, -0.0064, 0.0918], ["O", "1a", 0.544, 0.3108, 0.5809], ["O", "1a", 0.6653, 0.2979, 0.1014], ["O", "1a", 0.897, 0.579, 0.573]], "relaxed_in": "r²SCAN+U (U = 1.7 eV on Mn)", "starting_structure": "a calculated one from the Alexandria database"}, "ground_state": {"method": "r²SCAN+U", "program": "dft", "energy_above_hull_meV_per_atom": 65, "magnetic_order": "antiferromagnetic"}, "notes_on_the_results": {"notes": ["Every transition is moved up by 1.37 eV, which makes the least direct gap 2.86 eV, as in HSE06. The band gap in HSE06 is 2.63 eV, and without phonons nothing is absorbed between the two.", "The transition across r²SCAN+U's least direct gap is weak: its Kane energy 2|p|²/m is 0.04 eV, as a mean over polarisations. No transition at that point up to 3.0 eV higher has a mean Kane energy of 1 eV.", "Some polarisation reaches 1 per μm at 2.86 eV, and at 3.28 eV all of them do, a spread of 0.42 eV. The first polarisation lies at 12° from c and the last at 67° from c, 67° apart.", "Up to 10 eV, the mean ε₂, smoothed by 0.1 eV, has a peak of 6.7 at 6.3 eV.", "Sunlight (AM1.5G) offers 4.7 mA/cm² above the band gap of 2.63 eV, of which a film 500 nm thick on a mirror, with no reflection at its front, absorbs 2.1 by direct transitions. With only the radiative loss of a perfect absorber with that gap, a film's efficiency would be 4.5%."]}, "run_times": {"this_property": ["HSE06 single point (20 atoms, 32 k-points, spin-polarised): 33 s on 16 vCPUs (AMD EPYC).", "r²SCAN+U single point with independent-particle optics (20 atoms, 192 k-points, 160 bands, k·p interpolation between the k-points, spin-polarised): 2.8 min on 16 vCPUs (AMD EPYC).", "r²SCAN+U single point with independent-particle optics (20 atoms, 192 k-points, 1 k-point for the optics, 45 empty bands, spin-polarised): 67 s on 16 vCPUs (AMD EPYC).", "Together these used 72 vCPU-minutes."]}}